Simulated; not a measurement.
{"formula": "Hf2TiS6", "space_group": "C2/m", "property": "point defect", "of": {"defect": "Ti on Hf's site"}, "method": {"name": "r²SCAN+rVV10 supercell at one k-point, searched from several starting structures in PBEsol, corrected for its size, and set against HSE06's band edges", "program": "VASP 6.6.1, with our DFT code for the band edges and the permittivity, and pydefect 0.10.1 for the correction"}, "notes": ["Charges from +2 to −2 were calculated, in a supercell of 54 atoms whose images lie 10.7 Å apart. There, at one mean-value k-point, away from Γ, VASP relaxed 16 defect structures with PBEsol, and then, with r²SCAN+rVV10, the best at each charge that the defect held. A relaxation stops, often at its first step in the second functional, once it is predicted to gain under 4 meV more in the first or 8 meV in the second, and that gain is counted. One that runs out of steps may have up to 50 meV left. The size correction (after Kumagai and Oba) uses a static permittivity of 6 to over 200 by axis.", "Where Ti has a partly filled d or f shell, its levels are less sure, since r²SCAN misplaces such a shell."], "caution": "Some of these results are doubtful; see the notes after them.", "values": {"host_band_gap_eV": 1.31, "stable_charges": [0], "transition_levels": [], "formation_energy_with_fermi_level_at_valence_band_top_eV": {"+2": 0.55, "0": 0.14, "-1": 1.48}, "formation_energy_with_fermi_level_in_mid_gap_eV": 0.14, "growth_for_these_energies": {"favours_the_defect": "most", "chemical_potentials_from_elements_at_0_K_eV": {"Ti": -3.06, "Hf": -3.93}, "in_equilibrium_with": ["the phases into which the crystal would decompose, in its place", "solid HfS₂ from the Materials Project", "solid TiS₂ from the Materials Project"]}}, "structure": {"cell": {"a": 13.21, "b": 3.564, "c": 8.495, "beta": 105.65}, "sites": [["Hf", "4i", 0.3342, 0, 0.6719], ["Ti", "2a", 0, 0, 0], ["S", "4i", 0.0262, 0, 0.2949], ["S", "4i", 0.306, 0, 0.3623], ["S", "4i", 0.3689, 0, 0.9778]], "relaxed_in": "r²SCAN+rVV10", "starting_structure": "a calculated one from the Alexandria database"}, "ground_state": {"method": "r²SCAN+rVV10", "program": "our DFT code", "energy_above_hull_meV_per_atom": 14, "magnetic_order": "none"}, "notes_on_the_results": {"notes": ["Aligned by the mean electrostatic potential, HSE06's valence-band top lies 0.28 eV below r²SCAN+rVV10's, and its conduction-band bottom 0.31 eV above r²SCAN+rVV10's, whose gap is 0.71 eV with the supercell's settings. These values leave out spin–orbit coupling, which hardly changes the ground state's gap. Unless it is said below, a deep level stays put while those edges move, so its depth changes by that edge's shift.", "The defect is neutral at every Fermi level, with no level in the gap. No positive state was found to be stable in the gap (though the crossing (+2/0) lies only 0.20 eV inside the valence band). No negative state was found to be stable in the gap (though the crossing (0/−1) lies only 0.03 eV inside the conduction band).", "At a charge of 0, it has 6 S at 2.41 to 2.49 Å, where Hf had 6 S at 2.51 to 2.56 Å.", "At a charge of +2 it or the atoms near it can rearrange, but the best such structure that was found misses being stable by 0.41 eV where it comes nearest: it has 6 S at 2.28 to 2.54 Å, where Hf had 6 S at 2.51 to 2.56 Å, and lies 0.4 Å off the site, and two S have formed a bond of 2.20 Å.", "These energies put the crystal 14 meV per atom above its competing phases of other formulas, which is within the functional's error, so it is taken as level with them, which narrows the chemical potentials' range or fixes them.", "With the Fermi level at the valence-band top, the formation energy is 1.77 eV at a charge of +1. By these runs that charge is never stable, and in a larger cell the defect may not keep it.", "At a charge of −1, where it isn't stable, the last carriers may be the band's own, which only so small a cell holds near the defect. An electron that might trap itself beside it wasn't sought. Only the nearest neighbours are listed, so longer bonds may be left out.", "The remaining notes are on the crystal's structure and ground state.", "At its size, the gap in r²SCAN+rVV10 is typically 20 to 40% too narrow, by our tests, and can be under half the real one."], "on_the_method": {"known_error": "This sort of defect wasn't checked systematically, but donors' levels deeper than 0.1 eV were 0.4 eV from measured ones on average, and anion vacancies' 0.6 eV; formation energies were 0.5 eV off for Schottky and Frenkel pairs, nearly all in halides, and a like calculation of neutral oxygen vacancies was 0.8 eV off."}}, "run_times": {"this_property": ["Our DFT code, r²SCAN single point, 2 runs (9 atoms): 7 s (60 k-points) and 16 s (225 k-points) on 4 vCPUs (AMD EPYC).", "Our DFT code, r²SCAN single point with band energies (9 atoms, 120 k-points, bands at 206 k-points): 10 s on 16 vCPUs (AMD EPYC).", "Our DFT code, r²SCAN single point with band energies (9 atoms, 120 k-points, bands at 52 k-points): 15 s on 4 vCPUs (AMD EPYC).", "Our DFT code, HSE06 single point with band energies (9 atoms, 96 k-points, bands at 8 k-points): 60 min on 16 vCPUs (AMD EPYC).", "Our DFT code, r²SCAN single point with band energies (9 atoms, 135 k-points, bands at 4 k-points): 9 s on 4 vCPUs (AMD EPYC).", "Our DFT code, r²SCAN DFPT Γ-point phonons, permittivity and Born charges with their ground state (9 atoms, 225 k-points, further k-points of its own for the field's response): 67 s on 16 vCPUs (AMD EPYC).", "Our DFT code, r²SCAN DFPT Γ-point phonons with their ground state (9 atoms, 960 k-points): 1.7 min on 16 vCPUs (AMD EPYC).", "pydefect, finite-size charge corrections, 20 runs: 2 to 7 s each on 4 vCPUs (Intel Xeon), summing to 60 s.", "Its runs, timed or not, include those on the perfect crystal, and any on an element, but not those behind its hull of competing phases."]}}